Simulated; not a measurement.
{"material": "amorphous Sn₀.₇Al₀.₃O₁.₈₅ on InGaAs₂", "family": "amorphous insulators on silicon, germanium and other cubic channels", "design": {"channel": "InGaAs2", "host": "Sn", "guest": "Al", "share": 0.3, "nitrogen": 0}, "what": "one periodic stack of amorphous Sn₀.₇Al₀.₃O₁.₈₅ and InGaAs₂(001), with two interfaces", "formula": "Al16Ga24In24Sn38As40O112", "method": "A stack is periodic, with two abrupt interfaces on InGaAs₂(001), and has no native oxide, interlayer, hydrogen or fixed charge. Both of the channel's faces end in Ga and In. The insulator has just enough extra anions to take the electrons of the faces' cut bonds. The channel is an unstrained, ordered cell of eight atoms, and not a random alloy. The insulator was melted and quenched between the faces by the learned potential PET-MAD, with every mass set to 25 u, under restraints that keep the channel whole, its back bonds free of anions, the anions apart and the film unpolarised. Then r²SCAN relaxed it for up to about eight steps at one k-point, with the channel's inner planes held, and lined up the two sides by the potentials at their atoms. The insulator's edges are medians over 6 cells of the glass alone, which PET-MAD quenched and r²SCAN relaxed. They are from PBE0 with 1/ε∞ of exact exchange, in one snapshot of PET-MAD's zero-point and 300 K vibrations. The channel's edges are HSE06's at r²SCAN's lattice, with the valence edge raised as spin–orbit coupling raises r²SCAN's. The code is our DFT code, but for the channel's lattice and spin–orbit shift and the glass's ε∞, which are VASP's.", "check_against_measurements": {"summary": "This method failed its check, against internal photoemission from one group on 12 channels and photoemission from seven groups on silicon. Between channels, a change in the insulator's conduction edge over the channel's valence edge was 0.68 eV off (root mean square), where 0.5 was allowed and predicting no change gives 0.70. A change of insulator was 0.69 eV off for electrons, against 0.64, and 0.87 for holes, against 0.92. Without silica, both were about twice as far off as predicting no change. Against internal photoemission, the conduction edges of insulators other than silica lay 0.5 eV too low on silicon, on average, and 0.5 eV too high on germanium. Barriers for holes were 0.7 eV too high on average, and Al₂O₃'s and HfO₂'s on silicon 0.9 to 2.3 eV too high. Nine of the alloy channels weren't compared, SiGe among them. The channel's gap, which the barrier for electrons subtracts, is unchecked, as are the density, the permittivity and the bonds.", "properties": {}}, "caveats": ["The potential feels no long-range field, and it sets where the ions near the interface end up, and so the interface's dipole. Melting eight pairs again in r²SCAN moved their mean barriers by up to 0.7 eV, and the standard errors leave that out.", "A stack has a gap if r²SCAN gives it over 0.3 eV at its one k-point. The others are averaged in, and the mean is unsound if they are the majority.", "By our own rule, a cell is partly crystallised if its cations' strongest Bragg peak is over half a perfect crystal's. Glassy ones have 0.15 to 0.4 of it, and some lie between.", "The hybrid's gaps of these glasses can miss those of real films by about 2 eV either way. Silica's is 9.9 eV against a measured 8.9 (Afanas'ev and Stesmans, 2000)."], "this_stack": {"electron_barrier_ev": -0.235, "hole_barrier_ev": 3.456, "r2scan_gap_at_one_k_point_ev": 0.481}, "mean_of_all_stacks": {"electron_barrier_ev": null, "hole_barrier_ev": null, "percent_with_a_gap": 40.0}, "partly_crystallised": false, "strongest_bragg_peak_of_the_cations": 0.147, "mean_atom_of_the_channel_faces": {"bonds_to_insulator_anions": 2.375, "bonds_to_insulator_cations": 0.188, "bonds_along_the_face": 0.0, "share_with_under_four_bonds": 0.0}, "largest_force_left_ev_angstrom": 0.103, "quench_ps": 14.4, "structure_from_learned_potential": {"lattice_angstrom": [[11.782, 0.0, 0.0], [0.0, 11.782, 0.0], [0.0, 0.0, 32.453]], "sites_fractional": [["Ga", 0.0261, 0.0032, 0.4524], ["In", 0.2492, 0.268, 0.4512], ["Ga", 0.977, 0.4879, 0.4476], ["In", 0.2744, 0.7783, 0.4572], ["Ga", 0.5089, 0.0116, 0.4592], ["In", 0.7463, 0.244, 0.4488], ["Ga", 0.5023, 0.4817, 0.4559], ["In", 0.7778, 0.8082, 0.4652], ["As", 0.1084, 0.3767, 0.4039], ["As", 0.3892, 0.1333, 0.4106], ["As", 0.1215, 0.8671, 0.4071], ["As", 0.3928, 0.6285, 0.4143], ["As", 0.613, 0.3737, 0.4052], ["As", 0.8954, 0.126, 0.4077], ["As", 0.6195, 0.8814, 0.4133], ["As", 0.8795, 0.6485, 0.413], ["Ga", 0.0005, 0.2489, 0.361], ["In", 0.2551, 0.0063, 0.3652], ["Ga", 0.9994, 0.7488, 0.3631], ["In", 0.2542, 0.5064, 0.3653], ["Ga", 0.4978, 0.2493, 0.3625], ["In", 0.7526, 0.0033, 0.3648], ["Ga", 0.5046, 0.7511, 0.3658], ["In", 0.7531, 0.5091, 0.3659], ["As", 0.1151, 0.125, 0.3176], ["As", 0.385, 0.375, 0.3176], ["As", 0.1151, 0.625, 0.3176], ["As", 0.385, 0.875, 0.3176], ["As", 0.6151, 0.125, 0.3176], ["As", 0.885, 0.375, 0.3176], ["As", 0.6151, 0.625, 0.3176], ["As", 0.885, 0.875, 0.3176], ["Ga", 0.0, 0.0, 0.2723], ["In", 0.25, 0.25, 0.2723], ["Ga", 0.0, 0.5, 0.2723], ["In", 0.25, 0.75, 0.2723], ["Ga", 0.5, 0.0, 0.2723], ["In", 0.75, 0.25, 0.2723], ["Ga", 0.5, 0.5, 0.2723], ["In", 0.75, 0.75, 0.2723], ["As", 0.1151, 0.375, 0.2269], ["As", 0.385, 0.125, 0.2269], ["As", 0.1151, 0.875, 0.2269], ["As", 0.385, 0.625, 0.2269], ["As", 0.6151, 0.375, 0.2269], ["As", 0.885, 0.125, 0.2269], ["As", 0.6151, 0.875, 0.2269], ["As", 0.885, 0.625, 0.2269], ["Ga", 0.0, 0.25, 0.1815], ["In", 0.25, 0.0, 0.1815], ["Ga", 0.0, 0.75, 0.1815], ["In", 0.25, 0.5, 0.1815], ["Ga", 0.5, 0.25, 0.1815], ["In", 0.75, 0.0, 0.1815], ["Ga", 0.5, 0.75, 0.1815], ["In", 0.75, 0.5, 0.1815], ["As", 0.1151, 0.125, 0.1361], ["As", 0.385, 0.375, 0.1361], ["As", 0.1151, 0.625, 0.1361], ["As", 0.385, 0.875, 0.1361], ["As", 0.6151, 0.125, 0.1361], ["As", 0.885, 0.375, 0.1361], ["As", 0.6151, 0.625, 0.1361], ["As", 0.885, 0.875, 0.1361], ["Ga", 0.9962, 0.0003, 0.0892], ["In", 0.2524, 0.2497, 0.0892], ["Ga", 0.001, 0.4987, 0.0903], ["In", 0.2533, 0.7451, 0.0902], ["Ga", 0.5069, 0.9947, 0.091], ["In", 0.7528, 0.2466, 0.0906], ["Ga", 0.4956, 0.5033, 0.0894], ["In", 0.7531, 0.7494, 0.0898], ["As", 0.1223, 0.38, 0.0435], ["As", 0.3874, 0.1128, 0.048], ["As", 0.1264, 0.8804, 0.0461], ["As", 0.3732, 0.6152, 0.04], ["As", 0.6102, 0.3704, 0.0471], ["As", 0.8707, 0.1138, 0.0431], ["As", 0.6271, 0.8822, 0.0425], ["As", 0.8774, 0.6126, 0.048], ["Ga", 0.0152, 0.2306, 0.0088], ["In", 0.2606, 0.0022, 0.9958], ["Ga", 0.0182, 0.7344, 0.0129], ["In", 0.2247, 0.5059, 0.9842], ["Ga", 0.5074, 0.2284, 0.0044], ["In", 0.7316, 0.0103, 0.9808], ["Ga", 0.4827, 0.7682, 0.0077], ["In", 0.7442, 0.4594, 0.9945], ["O", 0.3565, 0.2457, 0.8686], ["O", 0.0571, 0.4424, 0.8502], ["O", 0.0401, 0.6598, 0.5564], ["O", 0.4159, 0.8952, 0.7838], ["O", 0.3907, 0.4868, 0.6797], ["O", 0.1542, 0.1272, 0.5867], ["Al", 0.2322, 0.1885, 0.8491], ["Sn", 0.925, 0.8555, 0.911], ["Al", 0.1265, 0.2174, 0.6836], ["Al", 0.3427, 0.654, 0.5543], ["O", 0.8847, 0.9571, 0.4815], ["O", 0.8029, 0.5261, 0.7298], ["O", 0.6131, 0.5388, 0.4936], ["Al", 0.4078, 0.908, 0.5289], ["Al", 0.0353, 0.2907, 0.8505], ["O", 0.2246, 0.8164, 0.8279], ["Al", 0.6591, 0.2295, 0.9272], ["O", 0.6021, 0.697, 0.6098], ["O", 0.9353, 0.813, 0.8061], ["Sn", 0.6798, 0.9814, 0.8721], ["Sn", 0.0655, 0.9974, 0.7164], ["Sn", 0.7572, 0.4479, 0.5141], ["Sn", 0.7596, 0.1481, 0.6155], ["O", 0.6246, 0.8841, 0.8232], ["Sn", 0.818, 0.9122, 0.7823], ["O", 0.7078, 0.2883, 0.5133], ["O", 0.294, 0.7666, 0.9043], ["Sn", 0.3408, 0.6991, 0.8494], ["O", 0.9094, 0.9748, 0.7358], ["O", 0.5507, 0.2781, 0.8956], ["O", 0.8505, 0.5106, 0.804], ["O", 0.3362, 0.6734, 0.6106], ["O", 0.506, 0.7211, 0.8758], ["Al", 0.5276, 0.4154, 0.6893], ["O", 0.4976, 0.0236, 0.7155], ["Sn", 0.0961, 0.4663, 0.6312], ["Sn", 0.5334, 0.0113, 0.7816], ["O", 0.1123, 0.1139, 0.9916], ["O", 0.4663, 0.555, 0.5637], ["O", 0.3032, 0.9891, 0.5572], ["O", 0.1442, 0.4669, 0.6875], ["O", 0.4517, 0.6739, 0.8007], ["Al", 0.8873, 0.0237, 0.5311], ["O", 0.6867, 0.9933, 0.7528], ["Sn", 0.9108, 0.9125, 0.6203], ["O", 0.1494, 0.858, 0.6003], ["Sn", 0.4494, 0.5061, 0.7839], ["O", 0.9032, 0.2853, 0.8789], ["O", 0.99, 0.1375, 0.5344], ["O", 0.957, 0.2231, 0.8087], ["O", 0.1708, 0.2904, 0.8159], ["O", 0.0658, 0.2945, 0.6427], ["Sn", 0.0046, 0.2203, 0.5908], ["Sn", 0.9383, 0.5691, 0.8513], ["Sn", 0.0983, 0.8168, 0.5449], ["O", 0.619, 0.1275, 0.4711], ["O", 0.2706, 0.4559, 0.9266], ["O", 0.6093, 0.9517, 0.9277], ["O", 0.4437, 0.1661, 0.7765], ["O", 0.7357, 0.7422, 0.5221], ["Sn", 0.6519, 0.9801, 0.6916], ["Sn", 0.8063, 0.2003, 0.8386], ["O", 0.4032, 0.2875, 0.9703], ["O", 0.7431, 0.9213, 0.6359], ["O", 0.7068, 0.6223, 0.8627], ["O", 0.8424, 0.4086, 0.4613], ["O", 0.9901, 0.6654, 0.7323], ["O", 0.5528, 0.4132, 0.6324], ["O", 0.9477, 0.9076, 0.5604], ["O", 0.3255, 0.3623, 0.6024], ["O", 0.9131, 0.5038, 0.5314], ["Sn", 0.4108, 0.3663, 0.9171], ["Sn", 0.1649, 0.4604, 0.8021], ["O", 0.897, 0.0046, 0.9434], ["O", 0.3855, 0.4026, 0.4807], ["Al", 0.0394, 0.7524, 0.7762], ["O", 0.0569, 0.9456, 0.8899], ["O", 0.9723, 0.6922, 0.8925], ["O", 0.623, 0.5717, 0.7786], ["O", 0.7809, 0.8487, 0.883], ["O", 0.4859, 0.267, 0.6825], ["O", 0.2279, 0.0445, 0.8327], ["O", 0.4697, 0.2629, 0.5511], ["Sn", 0.3429, 0.38, 0.5412], ["O", 0.8437, 0.75, 0.6072], ["O", 0.6225, 0.1562, 0.973], ["Sn", 0.259, 0.9412, 0.7839], ["Al", 0.8909, 0.3524, 0.9296], ["O", 0.1315, 0.0717, 0.6654], ["Sn", 0.6037, 0.1538, 0.5336], ["O", 0.4561, 0.763, 0.5392], ["Sn", 0.3835, 0.1501, 0.7111], ["O", 0.5216, 0.4904, 0.931], ["O", 0.2956, 0.4628, 0.7572], ["O", 0.4797, 0.4128, 0.8314], ["O", 0.918, 0.4449, 0.9764], ["Al", 0.7062, 0.7709, 0.6409], ["O", 0.0536, 0.6148, 0.8012], ["O", 0.0874, 0.6251, 0.9768], ["O", 0.7265, 0.7604, 0.7704], ["O", 0.7098, 0.1266, 0.6729], ["O", 0.8483, 0.2827, 0.5965], ["O", 0.2412, 0.0506, 0.7366], ["O", 0.522, 0.0035, 0.5218], ["O", 0.621, 0.81, 0.6876], ["O", 0.0351, 0.1825, 0.7244], ["Sn", 0.4622, 0.854, 0.9226], ["Sn", 0.6891, 0.6585, 0.7223], ["O", 0.1129, 0.9381, 0.5034], ["O", 0.806, 0.0318, 0.8277], ["O", 0.5419, 0.7295, 0.9553], ["O", 0.9223, 0.7712, 0.9663], ["Sn", 0.6205, 0.7122, 0.8208], ["O", 0.1126, 0.1925, 0.8833], ["O", 0.258, 0.2719, 0.7024], ["O", 0.2511, 0.5316, 0.5429], ["O", 0.136, 0.1176, 0.4645], ["Sn", 0.9704, 0.6874, 0.6717], ["O", 0.3917, 0.8773, 0.9794], ["Al", 0.961, 0.2761, 0.7575], ["O", 0.2383, 0.2564, 0.5162], ["O", 0.2187, 0.0205, 0.9333], ["O", 0.5847, 0.5689, 0.6855], ["Sn", 0.6012, 0.6607, 0.5452], ["O", 0.4005, 0.9524, 0.8794], ["O", 0.8954, 0.4894, 0.9027], ["O", 0.2469, 0.7499, 0.5231], ["O", 0.2883, 0.549, 0.8306], ["O", 0.5513, 0.4007, 0.7443], ["O", 0.9406, 0.5468, 0.6327], ["O", 0.0795, 0.4128, 0.5737], ["Sn", 0.0549, 0.0945, 0.9323], ["Sn", 0.8775, 0.6079, 0.5773], ["Sn", 0.7173, 0.4164, 0.7711], ["O", 0.1256, 0.6598, 0.6466], ["Sn", 0.4603, 0.2627, 0.6182], ["O", 0.3782, 0.9136, 0.475], ["O", 0.9215, 0.081, 0.6214], ["O", 0.7477, 0.6024, 0.9552], ["Sn", 0.9284, 0.6008, 0.9483], ["Al", 0.2301, 0.7625, 0.6339], ["O", 0.9997, 0.8601, 0.6688], ["O", 0.6796, 0.2989, 0.8175], ["Sn", 0.482, 0.5736, 0.6295], ["Sn", 0.25, 0.0103, 0.6208], ["O", 0.8184, 0.3001, 0.7485], ["O", 0.1265, 0.8621, 0.753], ["Sn", 0.2311, 0.9234, 0.8821], ["O", 0.0311, 0.4161, 0.76], ["O", 0.7197, 0.5402, 0.5666], ["O", 0.2921, 0.8805, 0.657], ["O", 0.7468, 0.3373, 0.9438], ["Sn", 0.6168, 0.6162, 0.9155], ["O", 0.0938, 0.5219, 0.4809], ["O", 0.8018, 0.7065, 0.6786], ["O", 0.5757, 0.0901, 0.8353], ["O", 0.7326, 0.1382, 0.8926], ["Al", 0.0947, 0.5231, 0.5337], ["Sn", 0.5072, 0.2474, 0.8347], ["O", 0.3648, 0.1229, 0.6434], ["Al", 0.2753, 0.4241, 0.7043], ["O", 0.9764, 0.2421, 0.9526], ["Sn", 0.1715, 0.096, 0.5253], ["Al", 0.9372, 0.5376, 0.7585], ["O", 0.5973, 0.1639, 0.598], ["O", 0.7598, 0.0736, 0.5542]]}, "structure_after_r2scan": {"lattice_angstrom": [[11.782, 0.0, 0.0], [0.0, 11.782, 0.0], [0.0, 0.0, 32.453]], "sites_fractional": [["Ga", 0.023, 0.005, 0.4504], ["In", 0.2458, 0.2682, 0.4503], ["Ga", 0.9766, 0.4819, 0.4462], ["In", 0.2748, 0.7782, 0.4563], ["Ga", 0.5068, 0.0085, 0.458], ["In", 0.7402, 0.2418, 0.4484], ["Ga", 0.5001, 0.4825, 0.4555], ["In", 0.7853, 0.8006, 0.4657], ["As", 0.1073, 0.3746, 0.4023], ["As", 0.3875, 0.1331, 0.4107], ["As", 0.12, 0.8655, 0.4075], ["As", 0.3926, 0.6283, 0.414], ["As", 0.61, 0.3734, 0.4053], ["As", 0.8918, 0.1271, 0.4078], ["As", 0.6208, 0.875, 0.4152], ["As", 0.8812, 0.6453, 0.4131], ["Ga", 0.9985, 0.2469, 0.3601], ["In", 0.2539, 0.0052, 0.365], ["Ga", 0.9992, 0.7483, 0.3625], ["In", 0.254, 0.506, 0.3648], ["Ga", 0.4963, 0.248, 0.362], ["In", 0.7504, 0.9999, 0.3651], ["Ga", 0.5048, 0.7506, 0.3654], ["In", 0.7518, 0.5077, 0.3657], ["As", 0.1151, 0.125, 0.3176], ["As", 0.385, 0.375, 0.3176], ["As", 0.1151, 0.625, 0.3176], ["As", 0.385, 0.875, 0.3176], ["As", 0.6151, 0.125, 0.3176], ["As", 0.885, 0.375, 0.3176], ["As", 0.6151, 0.625, 0.3176], ["As", 0.885, 0.875, 0.3176], ["Ga", 0.0, 0.0, 0.2723], ["In", 0.25, 0.25, 0.2723], ["Ga", 0.0, 0.5, 0.2723], ["In", 0.25, 0.75, 0.2723], ["Ga", 0.5, 0.0, 0.2723], ["In", 0.75, 0.25, 0.2723], ["Ga", 0.5, 0.5, 0.2723], ["In", 0.75, 0.75, 0.2723], ["As", 0.1151, 0.375, 0.2269], ["As", 0.385, 0.125, 0.2269], ["As", 0.1151, 0.875, 0.2269], ["As", 0.385, 0.625, 0.2269], ["As", 0.6151, 0.375, 0.2269], ["As", 0.885, 0.125, 0.2269], ["As", 0.6151, 0.875, 0.2269], ["As", 0.885, 0.625, 0.2269], ["Ga", 0.0, 0.25, 0.1815], ["In", 0.25, 0.0, 0.1815], ["Ga", 0.0, 0.75, 0.1815], ["In", 0.25, 0.5, 0.1815], ["Ga", 0.5, 0.25, 0.1815], ["In", 0.75, 0.0, 0.1815], ["Ga", 0.5, 0.75, 0.1815], ["In", 0.75, 0.5, 0.1815], ["As", 0.1151, 0.125, 0.1361], ["As", 0.385, 0.375, 0.1361], ["As", 0.1151, 0.625, 0.1361], ["As", 0.385, 0.875, 0.1361], ["As", 0.6151, 0.125, 0.1361], ["As", 0.885, 0.375, 0.1361], ["As", 0.6151, 0.625, 0.1361], ["As", 0.885, 0.875, 0.1361], ["Ga", 0.9994, 0.9979, 0.0904], ["In", 0.2528, 0.2495, 0.0891], ["Ga", 0.9998, 0.4993, 0.0902], ["In", 0.2528, 0.7454, 0.0895], ["Ga", 0.5069, 0.9939, 0.0907], ["In", 0.7487, 0.2513, 0.0913], ["Ga", 0.494, 0.504, 0.0892], ["In", 0.7515, 0.75, 0.0894], ["As", 0.1244, 0.383, 0.0431], ["As", 0.3827, 0.1069, 0.0475], ["As", 0.1209, 0.877, 0.0447], ["As", 0.3737, 0.6164, 0.0384], ["As", 0.6028, 0.3664, 0.0461], ["As", 0.8812, 0.124, 0.0461], ["As", 0.6266, 0.8824, 0.0406], ["As", 0.8716, 0.6084, 0.047], ["Ga", 0.0209, 0.2359, 0.0071], ["In", 0.2544, 0.9974, 0.9946], ["Ga", 0.0122, 0.7301, 0.0122], ["In", 0.2229, 0.5082, 0.9837], ["Ga", 0.5057, 0.2177, 0.004], ["In", 0.7513, 0.0238, 0.9901], ["Ga", 0.48, 0.7706, 0.0048], ["In", 0.738, 0.4533, 0.9938], ["O", 0.3498, 0.2382, 0.8655], ["O", 0.0494, 0.4373, 0.848], ["O", 0.0323, 0.6634, 0.5526], ["O", 0.4084, 0.8916, 0.7793], ["O", 0.3856, 0.486, 0.6788], ["O", 0.1499, 0.1274, 0.5852], ["Al", 0.2248, 0.181, 0.8462], ["Sn", 0.9152, 0.8527, 0.911], ["Al", 0.1185, 0.2142, 0.6817], ["Al", 0.3382, 0.6512, 0.5538], ["O", 0.8828, 0.9546, 0.4811], ["O", 0.7963, 0.5232, 0.729], ["O", 0.6133, 0.5394, 0.4933], ["Al", 0.408, 0.9049, 0.5289], ["Al", 0.0288, 0.2853, 0.8489], ["O", 0.2119, 0.8071, 0.8221], ["Al", 0.6527, 0.2209, 0.9263], ["O", 0.602, 0.6933, 0.609], ["O", 0.9289, 0.8078, 0.8023], ["Sn", 0.6671, 0.9764, 0.8702], ["Sn", 0.0567, 0.9936, 0.7131], ["Sn", 0.7572, 0.4421, 0.5142], ["Sn", 0.7579, 0.1536, 0.6139], ["O", 0.6123, 0.879, 0.8212], ["Sn", 0.8113, 0.9083, 0.7801], ["O", 0.7008, 0.2861, 0.5142], ["O", 0.2738, 0.7554, 0.9002], ["Sn", 0.3283, 0.6931, 0.8459], ["O", 0.9019, 0.9753, 0.7343], ["O", 0.5445, 0.2704, 0.8939], ["O", 0.845, 0.5074, 0.8026], ["O", 0.3352, 0.674, 0.6105], ["O", 0.4909, 0.7116, 0.8723], ["Al", 0.5223, 0.4134, 0.6878], ["O", 0.4932, 0.0223, 0.712], ["Sn", 0.0848, 0.4652, 0.6295], ["Sn", 0.526, 0.0076, 0.7785], ["O", 0.1153, 0.1181, 0.9892], ["O", 0.4606, 0.5508, 0.5637], ["O", 0.302, 0.9885, 0.5565], ["O", 0.1386, 0.4684, 0.6852], ["O", 0.4394, 0.6683, 0.7964], ["Al", 0.8842, 0.0255, 0.5295], ["O", 0.68, 0.9898, 0.7506], ["Sn", 0.9066, 0.9186, 0.6188], ["O", 0.1456, 0.8582, 0.5995], ["Sn", 0.4428, 0.5006, 0.7809], ["O", 0.8973, 0.2798, 0.8776], ["O", 0.9867, 0.1395, 0.5326], ["O", 0.9485, 0.2186, 0.807], ["O", 0.1627, 0.2848, 0.814], ["O", 0.0561, 0.2939, 0.6421], ["Sn", 0.0028, 0.2263, 0.5876], ["Sn", 0.9319, 0.5649, 0.8502], ["Sn", 0.0971, 0.8176, 0.5437], ["O", 0.6123, 0.1262, 0.4714], ["O", 0.2641, 0.4451, 0.9269], ["O", 0.5789, 0.9518, 0.9204], ["O", 0.4362, 0.1625, 0.7733], ["O", 0.7534, 0.7248, 0.5267], ["Sn", 0.648, 0.9812, 0.689], ["Sn", 0.8002, 0.1936, 0.8378], ["O", 0.404, 0.2725, 0.9679], ["O", 0.7385, 0.9207, 0.6347], ["O", 0.6967, 0.6221, 0.8613], ["O", 0.8417, 0.4034, 0.4622], ["O", 0.9846, 0.6621, 0.7286], ["O", 0.548, 0.4124, 0.6314], ["O", 0.9443, 0.91, 0.5595], ["O", 0.321, 0.3616, 0.6023], ["O", 0.9121, 0.5011, 0.5322], ["Sn", 0.4049, 0.3587, 0.9166], ["Sn", 0.1569, 0.4538, 0.7997], ["O", 0.8987, 0.002, 0.9448], ["O", 0.3841, 0.4046, 0.4816], ["Al", 0.0348, 0.7479, 0.7727], ["O", 0.0405, 0.9407, 0.8849], ["O", 0.9633, 0.6887, 0.891], ["O", 0.6163, 0.567, 0.7781], ["O", 0.7704, 0.8479, 0.8837], ["O", 0.4788, 0.2658, 0.6812], ["O", 0.2127, 0.0382, 0.8289], ["O", 0.4623, 0.2585, 0.5509], ["Sn", 0.3367, 0.3798, 0.5408], ["O", 0.8495, 0.7518, 0.6098], ["O", 0.6245, 0.1474, 0.973], ["Sn", 0.2514, 0.9372, 0.7807], ["Al", 0.8836, 0.3477, 0.9284], ["O", 0.1265, 0.0695, 0.6633], ["Sn", 0.5982, 0.151, 0.5335], ["O", 0.4581, 0.7573, 0.5379], ["Sn", 0.3766, 0.1475, 0.7089], ["O", 0.5137, 0.4852, 0.9284], ["O", 0.2888, 0.4554, 0.755], ["O", 0.4736, 0.4074, 0.8282], ["O", 0.9108, 0.4403, 0.975], ["Al", 0.702, 0.7708, 0.6406], ["O", 0.0454, 0.6092, 0.7978], ["O", 0.0803, 0.6214, 0.9754], ["O", 0.7174, 0.757, 0.7693], ["O", 0.7108, 0.1271, 0.6717], ["O", 0.8457, 0.287, 0.5946], ["O", 0.2367, 0.0483, 0.734], ["O", 0.5236, 0.9981, 0.5241], ["O", 0.6158, 0.8111, 0.6862], ["O", 0.0286, 0.178, 0.7228], ["Sn", 0.4448, 0.8487, 0.9184], ["Sn", 0.6837, 0.6552, 0.7214], ["O", 0.1108, 0.9396, 0.5035], ["O", 0.7961, 0.0258, 0.8255], ["O", 0.5317, 0.7274, 0.9516], ["O", 0.9143, 0.7668, 0.9654], ["Sn", 0.6079, 0.7082, 0.8193], ["O", 0.1071, 0.1867, 0.8814], ["O", 0.2501, 0.2696, 0.6998], ["O", 0.242, 0.5311, 0.5445], ["O", 0.1357, 0.1164, 0.4635], ["Sn", 0.9624, 0.6881, 0.6674], ["O", 0.3816, 0.8724, 0.9762], ["Al", 0.9536, 0.2714, 0.7557], ["O", 0.2333, 0.257, 0.5159], ["O", 0.2035, 0.0036, 0.9312], ["O", 0.5775, 0.5684, 0.685], ["Sn", 0.599, 0.6519, 0.5444], ["O", 0.3774, 0.937, 0.873], ["O", 0.8888, 0.4852, 0.9014], ["O", 0.2481, 0.7514, 0.5239], ["O", 0.2791, 0.5404, 0.829], ["O", 0.5475, 0.3969, 0.7424], ["O", 0.9353, 0.5501, 0.6279], ["O", 0.0759, 0.4032, 0.5725], ["Sn", 0.0502, 0.0927, 0.9315], ["Sn", 0.8649, 0.6238, 0.5703], ["Sn", 0.7125, 0.4131, 0.7703], ["O", 0.1208, 0.6625, 0.6453], ["Sn", 0.4552, 0.2612, 0.6168], ["O", 0.3778, 0.9131, 0.4753], ["O", 0.9187, 0.086, 0.6206], ["O", 0.7397, 0.5966, 0.9537], ["Sn", 0.9206, 0.5965, 0.9477], ["Al", 0.2272, 0.763, 0.6331], ["O", 0.9927, 0.8633, 0.6677], ["O", 0.6749, 0.2944, 0.8161], ["Sn", 0.4776, 0.5723, 0.6286], ["Sn", 0.2459, 0.0095, 0.6187], ["O", 0.8116, 0.2975, 0.7463], ["O", 0.1189, 0.8604, 0.7493], ["Sn", 0.2103, 0.9122, 0.8783], ["O", 0.0239, 0.4112, 0.7577], ["O", 0.7154, 0.5321, 0.5668], ["O", 0.2897, 0.8814, 0.6555], ["O", 0.7397, 0.3305, 0.9423], ["Sn", 0.6085, 0.6127, 0.9144], ["O", 0.0916, 0.5135, 0.4807], ["O", 0.7948, 0.7043, 0.6784], ["O", 0.567, 0.0863, 0.832], ["O", 0.7262, 0.1312, 0.8908], ["Al", 0.0838, 0.5189, 0.533], ["Sn", 0.5008, 0.243, 0.8331], ["O", 0.3605, 0.1212, 0.6416], ["Al", 0.2684, 0.4214, 0.7016], ["O", 0.972, 0.24, 0.9515], ["Sn", 0.17, 0.0959, 0.5239], ["Al", 0.9328, 0.5361, 0.7567], ["O", 0.5944, 0.1646, 0.5983], ["O", 0.7576, 0.0741, 0.554]]}, "definitions": "The barrier for holes is the channel's valence edge less the insulator's, and that for electrons is the insulator's conduction edge less the channel's. By our own rule, the glass's valence edge passes over one filled level for every 20 anions, which in oxides usually puts it 0.2 to 0.7 eV under the highest, and with nitrogen can put it further. Its conduction edge passes over up to as many empty levels that are spread over fewer than ten atoms.", "notes_on_the_results": {"why_null": "Most of this design's stacks have no gap, so charge can cross their interfaces and pin the line-up. The mean barriers are left null, as are those of each stack with no gap."}, "run_times": ["r²SCAN and HSE06 on the channel's crystal in our DFT code (8 atoms): 279 s on 16 vCPUs (AMD EPYC).", "melt, quench and vibrations of the glass with PET-MAD, 6 runs (114 atoms): 1,437 to 2,734 s each on 4 vCPUs (AMD EPYC, Intel Xeon).", "r²SCAN relaxation of the glass in our DFT code, 6 runs (114 atoms): 235 to 470 s each on 16 vCPUs (AMD EPYC, Intel Xeon).", "levels of the glass in our DFT code, once with HSE06 and twice with dielectric-dependent PBE0, 6 runs (114 atoms): 297 to 503 s each on 16 vCPUs (AMD EPYC, Intel Xeon).", "melt and quench of the insulator on the channel with PET-MAD, 10 runs (254 atoms): 632 to 1,002 s each on 16 vCPUs (Intel Xeon).", "r²SCAN relaxation of the stack in our DFT code, 10 runs (254 atoms): 338 to 625 s each on 16 vCPUs (AMD EPYC, Intel Xeon)."]}